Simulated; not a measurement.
{"subject": "Si with Sb on 3.12% of the Si sites (1.5×10²¹ cm⁻³)", "series": ["Dopants on 3.12% of the Si sites of Si (1.5×10²¹ cm⁻³)", "Sb in Si"], "host": {"name": "Si", "space_group": "Fd-3m", "conventional_vectors_ang": {"a": [5.444, 0.0, 0.0], "b": [0.0, 5.444, 0.0], "c": [0.0, 0.0, 5.444]}, "about": "Its lattice was relaxed beforehand in our DFT code, with r²SCAN.", "conduction_edge_at": "0.83 of the way from Γ to X", "valence_edge_at": "Γ"}, "cell": {"about": "One neutral dopant in a periodic cell with the undoped lattice, so the dopants form an ordered array, all of them substitutional, with no pairs, clusters or compensating defects. It doesn't show whether so much can be dissolved, or how much of it would be active in a real sample. In particular, one neutral dopant can't form a negative DX centre by taking another's electron.", "formula": "Si31Sb", "nearest_dopants_apart_ang": 9.4, "vectors_ang": [[-5.444, 5.444, 5.444], [5.444, -5.444, 5.444], [5.444, 5.444, -5.444]]}, "structure": {"method": "r²SCAN in VASP 6.6.1 (our patched build), on a k-mesh of 3×3×3, through Γ, with our own optimiser. PBEsol first relaxed 6 starts with no symmetry in a cell of 64 atoms: the dopant on its site, with its neighbours moved out or in, with a bond broken in either of two ways, and shaken. r²SCAN then relaxed the lowest few there, each with the symmetry that it nearly had, and the best once more with no symmetry and a bond stretched. The lowest, and up to three others that might be lower at this concentration, were then relaxed in this cell. A form with less symmetry is taken only if it's lower by about 0.03 eV. In r²SCAN, a dopant whose valence differs from the replaced atom's began with a moment, and unless one is given lost it, or was lower without it. A hybrid's own relaxation, which wasn't run, might trap a carrier that this leaves free.", "site": "Si site, beside 4 Si", "point_group": "-43m", "keeps_the_site's_symmetry": true, "dopant's_move_ang": 0.0, "bonds_ang": ["Si 2.560", "Si 2.560", "Si 2.560", "Si 2.560"], "the_replaced_atom's_bonds_ang": ["Si 2.357", "Si 2.357", "Si 2.357", "Si 2.357"], "atoms_near_the_dopant_ang": ["Sb 0.000 0.000 0.000", "Si -1.478 1.478 1.478", "Si -1.478 -1.478 -1.478", "Si 1.478 -1.478 1.478", "Si 1.478 1.478 -1.478", "Si -0.013 -2.751 2.751", "Si -0.013 2.751 -2.751", "Si -2.751 -0.013 2.751", "Si 2.751 2.751 0.013", "Si 2.751 0.013 2.751", "Si -2.751 2.751 -0.013", "Si 0.013 2.751 2.751", "Si 0.013 -2.751 -2.751", "Si 2.751 -0.013 -2.751", "Si 2.751 -2.751 -0.013", "Si -2.751 0.013 -2.751", "Si -2.751 -2.751 0.013"]}, "lattice_strain": {"method": "r²SCAN in VASP 6.6.1 (our patched build): the doped cell's stress, less the undoped cell's and corrected for the plane waves' cutoff and the forces left on its atoms, over the host's stiffness. This is the strain that would free the cell, to first order, averaged over the dopant's orientations. It includes the free carriers' own effect. The bands below are at the undoped lattice, and the gap's further change is the undoped host's under this strain, in r²SCAN.", "known_error": "Against measured lattices, for 17 dopants in Si, Ge, diamond, GaAs, GaSb and two oxides, the median error in the strain over the dopants' density was 0.25 Å³, or 9%, with every sign right, which passed our check. In those oxides, Nb's in SrTiO₃ was 1% too large, and Sn's in In₂O₃ 37% too small. It has no layered host.", "mean_linear_strain_percent": 0.501, "linear_strain_over_the_dopants'_density_ang3": 3.23, "gap's_further_change_eV": 0.026}, "bands": {"method": "Each method is a self-consistent run in VASP 6.6.1 (our patched build) on the structure above, with a Gaussian smearing of 0.08 eV and no spin–orbit coupling. Our own script unfolds its orbitals by projecting them on the host's Bloch states. A doped cell's band edge is where most of the weight of the host's edge state has gone, so the dopant's own states may lie in the gap beyond it. Where the dopant splits degenerate states, an edge or valley is the mean of those that fold onto one k-point of the cell. Changes are from the same cell with no dopant, and an edge's own shift is against the mean potential at the cores of the host's atoms beyond the dopant's neighbours. A share on an atom is that of the weight within all the atoms' spheres. Carriers count as free where over half of their orbital (or 35%, if that gives a whole number of them) lies on the host's few states nearest the edge, or nearly all on its nearest dozen, and the edge itself holds some. Two filled orbitals that share one such state evenly count as one. The plane waves reach 330 eV, with the PAW files Sb_GW and Si_GW. The undoped host's Fermi surface for that many carriers comes from fine k-meshes of its primitive cell, in the same method, at 0 K, and gives the rigid bands' values. The unfolded band's shift and slope at 4 pairs of k-points then give the values with the dopant, and those with the same carriers in a uniform background in its place. Those points lie away from the array's Bragg planes, on HSE06's surface for the nearest of 0.5, 1, 2 or 3 carriers in the cell. An ordered array also slows an orbital just by mixing in the host's states that it folds nearby, as a random alloy wouldn't. So the slope is divided by that which the same mixture of up to 14 of the nearest would have in the rigid bands. The Fermi level and the edges keep the array's repulsion between those states, except among nearly level ones, whose mean is taken. The optical mass is ne²/ε₀ωp², with ωp unscreened, so a measured plasma edge lies lower by about √ε∞. It has no enhancement by phonons. None of these functionals has the carriers' dynamical screening, which narrows a real doped crystal's gap, and only the hybrid has part of their exchange. The array folds host states near the conduction edge onto each other, and the dopant's self-consistent potential mixes them. The scattering potential is the root-mean-square matrix element between those that first become nearly level, about 0.13 eV from the edge and 1.15 Å⁻¹ apart, times the cell's volume. Where a second band is nearly level at the same wavevector, the mean includes the element with it too, which may be zero by symmetry. In the Born approximation the rate of scattering between them goes as its square. It isn't a mobility, and says nothing of scattering between other states. It's left out where the dopant mixes them strongly with further levels.", "known_error": "The masses missed our check against measured plasma energies: for 10 pairs of host and dopant, HSE06's median error was 32%, and the meta-GGAs' 19 to 34%. In HSE06, Mo in In₂O₃ got no mass, and counts as a miss. P in Ge was within 1%, Sn in In₂O₃ about 10% too light, C in GaAs 45% too heavy, and Nb in SrTiO₃ 65% too light. Two labs' masses for Al in ZnO themselves differ by a factor of 1.8. The rise of the absorption edge, or of the Fermi level over the valence edge, missed our check: for 10 donors in oxides and GaN, HSE06's was always above the measured one, by a median of 0.24 eV, or 82%, and the meta-GGAs' by 0.23 to 0.29 eV. It had the right order in 39 of the 41 pairs of one lab's samples that differ by over 0.05 eV. The gap's narrowing by carriers missed our check: for Si in β-Ga₂O₃ and Zn in GaAs, HSE06 gave only about 12% of that inferred from measurements, and the meta-GGAs about 5%. In our tests on F in ZnO and Al in Si, a cutoff of 620 eV with finer grids moved the meta-GGAs' change of gap, Fermi level and mass by at most 1%. For Al in 54 atoms of Si, a finer k-mesh moved HSE06's by 3%, 1% and under 1%. The array's shape matters. For 147 dopants in two shapes of cell, scaled to one concentration, r²SCAN's change of gap differed by a median of 0.012 eV (28% of it), and for one in ten by over 0.04 eV, or more than its own size. Between two shapes of cell, for 120 donors and acceptors in r²SCAN, the dopant's effect on the Fermi level differed by a median of 0.006 eV (2% of its depth), and for one in ten by over 0.04 eV (9%). Its effect on the mass differed by under 4% of the mass for nine in ten.", "HSE06, a screened hybrid": {"k_mesh": "2×2×2, shifted off Γ", "spin": "It was run without spin.", "outcome": "Each dopant gives 1 free electron to the host's conduction band, or 1.5×10²¹ cm⁻³.", "undoped_gap_eV": 1.142, "gap_change_eV": -0.075, "conduction_edge": {"shift_eV": -0.151, "weight_kept_percent": 96, "on_the_dopant_percent": 9.2}, "valence_edge": {"shift_eV": -0.076, "weight_kept_percent": 99, "on_the_dopant_percent": 6.6}, "free_electrons": {"with_the_dopant": {"fermi_level_above_the_conduction_edge_eV": 0.373, "fermi_level_above_the_valence_edge_eV": 1.44, "optical_mass_in_electron_masses": 0.35, "unscreened_plasma_energy_eV": 2.47}, "undoped_in_a_uniform_background": {"gap_change_eV": -0.055, "fermi_level_above_the_conduction_edge_eV": 0.363, "optical_mass_in_electron_masses": 0.352, "unscreened_plasma_energy_eV": 2.47}, "undoped_with_rigid_bands": {"fermi_level_above_the_conduction_edge_eV": 0.358, "optical_mass_in_electron_masses": 0.357, "unscreened_plasma_energy_eV": 2.44, "states_at_the_fermi_level_per_eV_cm3": 7.6e+21}}, "band_at_the_fermi_surface": {"slope_over_the_undoped_band's": 1.02, "at_each_pair_of_k_points": [1.02, 1.02, 1.02, 1.02], "with_only_the_seven_nearest_put_down_to_the_array": 1.02, "with_the_array's_own_slowing": 1.01, "weight_kept_percent": 98, "on_the_dopant_percent": 8.4, "mostly_in_its_shell": "p", "on_the_replaced_atom_when_undoped_percent": 3.1}, "scattering_potential_for_electrons_eV_ang3": 37.0}, "r²SCAN, a meta-GGA": {"k_mesh": "6×6×6, shifted off Γ", "spin": "It was run without spin.", "outcome": "Each dopant gives 1 free electron to the host's conduction band, or 1.5×10²¹ cm⁻³.", "undoped_gap_eV": 0.779, "gap_change_eV": -0.033, "conduction_edge": {"shift_eV": -0.113, "weight_kept_percent": 96, "on_the_dopant_percent": 9.0}, "valence_edge": {"shift_eV": -0.08, "weight_kept_percent": 99, "on_the_dopant_percent": 6.4}, "free_electrons": {"with_the_dopant": {"fermi_level_above_the_conduction_edge_eV": 0.359, "fermi_level_above_the_valence_edge_eV": 1.105, "optical_mass_in_electron_masses": 0.365, "unscreened_plasma_energy_eV": 2.42}, "undoped_in_a_uniform_background": {"gap_change_eV": -0.016, "fermi_level_above_the_conduction_edge_eV": 0.35, "optical_mass_in_electron_masses": 0.366, "unscreened_plasma_energy_eV": 2.42}, "undoped_with_rigid_bands": {"fermi_level_above_the_conduction_edge_eV": 0.349, "optical_mass_in_electron_masses": 0.367, "unscreened_plasma_energy_eV": 2.41, "states_at_the_fermi_level_per_eV_cm3": 7.8e+21}, "rigid_bands'_change_with_spin_orbit_coupling": {"fermi_level's_depth_eV": 0.0, "optical_mass_percent": 0}}, "band_at_the_fermi_surface": {"slope_over_the_undoped_band's": 1.0, "at_each_pair_of_k_points": [1.01, 1.0, 1.0, 1.01], "with_only_the_seven_nearest_put_down_to_the_array": 1.0, "with_the_array's_own_slowing": 0.99, "weight_kept_percent": 98, "on_the_dopant_percent": 8.2, "mostly_in_its_shell": "p", "on_the_replaced_atom_when_undoped_percent": 3.1}, "scattering_potential_for_electrons_eV_ang3": 34.0}, "TASK, a meta-GGA made for band gaps": {"k_mesh": "6×6×6, shifted off Γ", "spin": "It was run without spin.", "outcome": "Each dopant gives 1 free electron to the host's conduction band, or 1.5×10²¹ cm⁻³.", "undoped_gap_eV": 1.024, "gap_change_eV": -0.059, "conduction_edge": {"shift_eV": -0.143, "weight_kept_percent": 95, "on_the_dopant_percent": 9.3}, "valence_edge": {"shift_eV": -0.083, "weight_kept_percent": 99, "on_the_dopant_percent": 6.3}, "free_electrons": {"with_the_dopant": {"fermi_level_above_the_conduction_edge_eV": 0.383, "fermi_level_above_the_valence_edge_eV": 1.348, "optical_mass_in_electron_masses": 0.354, "unscreened_plasma_energy_eV": 2.46}, "undoped_in_a_uniform_background": {"gap_change_eV": -0.034, "fermi_level_above_the_conduction_edge_eV": 0.366, "optical_mass_in_electron_masses": 0.355, "unscreened_plasma_energy_eV": 2.45}, "undoped_with_rigid_bands": {"fermi_level_above_the_conduction_edge_eV": 0.361, "optical_mass_in_electron_masses": 0.358, "unscreened_plasma_energy_eV": 2.44, "states_at_the_fermi_level_per_eV_cm3": 7.6e+21}}, "band_at_the_fermi_surface": {"slope_over_the_undoped_band's": 1.01, "at_each_pair_of_k_points": [1.02, 1.01, 1.01, 1.01], "with_only_the_seven_nearest_put_down_to_the_array": 1.01, "with_the_array's_own_slowing": 0.99, "weight_kept_percent": 97, "on_the_dopant_percent": 8.2, "mostly_in_its_shell": "p", "on_the_replaced_atom_when_undoped_percent": 3.1}, "scattering_potential_for_electrons_eV_ang3": 43.0}, "LAK, a meta-GGA made for gaps and bonding": {"k_mesh": "6×6×6, shifted off Γ", "spin": "It was run without spin.", "outcome": "Each dopant gives 1 free electron to the host's conduction band, or 1.5×10²¹ cm⁻³.", "undoped_gap_eV": 1.137, "gap_change_eV": -0.041, "conduction_edge": {"shift_eV": -0.117, "weight_kept_percent": 96, "on_the_dopant_percent": 9.3}, "valence_edge": {"shift_eV": -0.077, "weight_kept_percent": 99, "on_the_dopant_percent": 6.3}, "free_electrons": {"with_the_dopant": {"fermi_level_above_the_conduction_edge_eV": 0.352, "fermi_level_above_the_valence_edge_eV": 1.449, "optical_mass_in_electron_masses": 0.384, "unscreened_plasma_energy_eV": 2.36}, "undoped_in_a_uniform_background": {"gap_change_eV": -0.009, "fermi_level_above_the_conduction_edge_eV": 0.341, "optical_mass_in_electron_masses": 0.385, "unscreened_plasma_energy_eV": 2.35}, "undoped_with_rigid_bands": {"fermi_level_above_the_conduction_edge_eV": 0.341, "optical_mass_in_electron_masses": 0.386, "unscreened_plasma_energy_eV": 2.35, "states_at_the_fermi_level_per_eV_cm3": 8.1e+21}}, "band_at_the_fermi_surface": {"slope_over_the_undoped_band's": 1.0, "at_each_pair_of_k_points": [1.01, 1.0, 1.0, 1.01], "with_only_the_seven_nearest_put_down_to_the_array": 1.0, "with_the_array's_own_slowing": 0.99, "weight_kept_percent": 98, "on_the_dopant_percent": 8.5, "mostly_in_its_shell": "p", "on_the_replaced_atom_when_undoped_percent": 3.1}, "scattering_potential_for_electrons_eV_ang3": 35.0}, "agreement": "The methods agree on the number of free carriers. At the undoped lattice the gap narrows in HSE06, r²SCAN, TASK and LAK. Against the rigid bands', the optical mass changes by no more than 8% in HSE06, r²SCAN, TASK and LAK."}, "run_times": ["PBEsol relaxation of a doped cell in VASP, 6 runs (64 atoms): 213 to 375 s each on 8 vCPUs (AMD EPYC, Intel Xeon).", "r²SCAN relaxation of a doped cell in VASP (64 atoms): 493 s on 16 vCPUs (Intel Xeon).", "r²SCAN relaxation of a doped cell in VASP (64 atoms): 1,474 s on 32 vCPUs (AMD EPYC).", "r²SCAN relaxation of a doped cell in VASP (32 atoms): 251 s on 8 vCPUs (AMD EPYC).", "r²SCAN bands of the doped cell in VASP (32 atoms): 364 s on 8 vCPUs (AMD EPYC).", "r²SCAN stress of the doped cell in VASP (32 atoms): 242 s on 8 vCPUs (AMD EPYC).", "r²SCAN stress of the undoped cell in VASP (32 atoms): 367 s on 8 vCPUs (AMD EPYC).", "r²SCAN bands of the undoped cell in VASP (32 atoms): 339 s on 8 vCPUs (Intel Xeon).", "r²SCAN bands of the undoped cell with carriers in a uniform background in VASP (32 atoms): 326 s on 8 vCPUs (AMD EPYC).", "TASK bands of the doped cell in VASP (32 atoms): 327 s on 8 vCPUs (AMD EPYC).", "TASK bands of the undoped cell in VASP (32 atoms): 466 s on 8 vCPUs (AMD EPYC).", "TASK bands of the undoped cell with carriers in a uniform background in VASP (32 atoms): 467 s on 8 vCPUs (AMD EPYC).", "LAK bands of the doped cell in VASP (32 atoms): 357 s on 8 vCPUs (AMD EPYC).", "LAK bands of the undoped cell in VASP (32 atoms): 378 s on 8 vCPUs (AMD EPYC).", "LAK bands of the undoped cell with carriers in a uniform background in VASP (32 atoms): 362 s on 8 vCPUs (AMD EPYC).", "HSE06 bands of the doped cell in VASP (32 atoms): 736 s on 16 vCPUs (AMD EPYC).", "HSE06 bands of the undoped cell in VASP (32 atoms): 625 s on 16 vCPUs (Intel Xeon).", "HSE06 bands of the undoped cell with carriers in a uniform background in VASP (32 atoms): 760 s on 16 vCPUs (AMD EPYC)."]}